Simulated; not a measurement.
{"formula": "BaV2TeO8", "space_group": "P2_1/c", "property": "point defect", "of": {"defect": "Te vacancy"}, "method": {"name": "r²SCAN supercell at one k-point, searched from several starting structures in PBEsol, corrected for its size, and set against HSE06's band edges", "program": "VASP 6.6.1, with our DFT code for the band edges and the permittivity, and pydefect 0.10.1 for the correction"}, "notes": ["Charges from +4 to −4 were calculated, in a supercell of 96 atoms whose images lie 11.2 Å apart. There, at one mean-value k-point, away from Γ, VASP relaxed 65 defect structures with PBEsol, and then, with r²SCAN, the best at each charge that the defect held. A relaxation stops, often at its first step in the second functional, once it is predicted to gain under 4 meV more in the first or 8 meV in the second, and that gain is counted. One that runs out of steps may have up to 50 meV left. The size correction (after Kumagai and Oba) uses a static permittivity of 8 to 21 by axis.", "Only the nearest neighbours are listed, so longer bonds may be left out.", "The remaining notes are on the crystal's structure and ground state.", "In our tests on thirteen oxides of pentavalent V, the gap in r²SCAN was from 13% narrower than the measured one to 30% wider, and more often wider."], "caution": "Some of these results are doubtful; see the notes after them.", "structure": {"cell": {"a": 9.675, "b": 5.625, "c": 14.302, "beta": 111.8}, "sites": [["Ba", "4e", 0.2533, 0.1867, 0.161], ["V", "4e", 0.0185, 0.1508, 0.3649], ["V", "4e", 0.494, 0.1595, 0.4124], ["Te", "4e", 0.2161, 0.6666, 0.4079], ["O", "4e", 0.0674, 0.1277, 0.2662], ["O", "4e", 0.0749, 0.6202, 0.937], ["O", "4e", 0.1043, 0.0994, 0.941], ["O", "4e", 0.1638, 0.6712, 0.1733], ["O", "4e", 0.3457, 0.6126, 0.5439], ["O", "4e", 0.3626, 0.1372, 0.8595], ["O", "4e", 0.3737, 0.543, 0.9543], ["O", "4e", 0.487, -0.0103, 0.6807]], "relaxed_in": "r²SCAN", "starting_structure": "a measured one from the Crystallography Open Database"}, "values": {"stable_charges": null, "transition_levels": null, "formation_energy_with_fermi_level_at_valence_band_top_eV": null, "formation_energy_with_fermi_level_in_mid_gap_eV": null}, "ground_state": {"method": "r²SCAN", "program": "our DFT code", "energy_above_hull_meV_per_atom": 3, "magnetic_order": "none"}, "notes_on_the_results": {"notes": ["The band edges are HSE06's, by our DFT code, 3.9 eV apart. Aligned by the mean electrostatic potential, HSE06's valence-band top lies 0.50 eV below r²SCAN's, and its conduction-band bottom 0.56 eV above r²SCAN's, whose gap is 2.82 eV with the supercell's settings. These values leave out spin–orbit coupling, which hardly changes the ground state's gap. Unless it is said below, a deep level stays put while those edges move, so its depth changes by that edge's shift.", "The defect's levels aren't settled, since at a charge of +4 and 0 the whole cell rearranged. Started from the same rearrangement, the perfect supercell gains nothing that matters in PBEsol, so the rearrangement is the defect's own, and reaches too far for this cell.", "The study goes on without counting those runs of the defect, so none of the numbers below is settled. That leaves no calculated state at a charge of +4 and 0, though one there may be stable. It may lie far lower, so any formation energy below may be far too high, and any charge beyond those that were calculated is a guess. The perfect crystal itself may gain by the distortion that one of the defect's states sets off. As the Fermi level rises through the gap, the defect's charge goes from +3 to +2, then +1, then −2, then −4. (+3/+2) lies 0.52 eV above the valence-band top and 3.36 eV below the conduction-band bottom. (+2/+1) lies 1.07 eV above the valence-band top and 2.81 eV below the conduction-band bottom. (+1/−2) isn't settled: at a charge of 0, a state that holds its electron may be missing. The charge of +1 may not be stable at all, since the state at a charge of −1 may lie lower. The charge of −2 may not be stable at all, since the state at a charge of 0 may lie lower. (−2/−4) lies 1.81 eV above the valence-band top and 2.07 eV below the conduction-band bottom. It takes more than one electron at once (negative U), and there the charge −3 lies 0.13 eV higher with its hole self-trapped (and its self-interaction taken out).", "At a charge of −4, its 4 nearest O (at first 1.91 to 2.16 Å away) move by 0.1 to 0.4 Å outwards. At a charge of −2, one O atom nearby moves 1.1 Å, and then has 1 V at 1.80 Å and 1 Te at 2.02 Å, while 6 other O atoms move 0.6 to 0.7 Å. At a charge of +1, with one unpaired electron and 82% of the atoms' spin on two O, one O atom nearby moves 1.5 Å towards the site, and then has 1 V at 1.65 Å, while 2 other O atoms move 1.1 Å, and two O have formed a bond of 1.31 Å. At a charge of +2, one O atom nearby moves 2.2 Å, into the empty site, and then has 2 O at 1.42 to 1.45 Å, while 2 other O atoms move 1.2 to 2.1 Å. At a charge of +3, with one unpaired electron and 78% of the atoms' spin on two O, one O atom nearby moves 2.3 Å towards the site, and then has 1 V at 1.64 Å, while 2 other O atoms move 1.2 to 2.2 Å, and 3 atoms have between them formed 2 O–O bonds of 1.32 to 1.40 Å.", "Formation energy, not settled: 3.94 eV with the Fermi level in mid-gap (2.18 eV at the valence-band top and −3.82 eV at the conduction-band bottom), under the conditions of growth that favour the defect most, with a chemical potential, counted from the element at 0 K, of −1.07 eV for Te, in equilibrium with O₂ gas at 1000 K and 1 bar, solid BaV₂O₆ from the Materials Project and solid Ba₂V₄Te₃O₁₈. Under the conditions that favour it least, it costs 0.74 eV more. Where the energy is below zero, the defect would form until it had moved the Fermi level. These energies put the crystal 3 meV per atom above its competing phases of other formulas, which is within the functional's error, so it is taken as level with them, which narrows the chemical potentials' range or fixes them.", "At a charge of −3 the defect can capture an electron from the conduction-band bottom, which frees 2.19 eV. Its luminescence isn't settled, since its levels aren't, so these numbers are only for information. The atoms then move, by 5.0 amu^½ Å in mass-weighted distance, and give 1.39 eV to phonons, so the emission peaks at 0.81 eV. Of that relaxation, 0.32 eV is the correction for the cell's size, mostly for the ions' polarisation beyond it. The motion and its forces are only those within the cell. By the forces that set off that motion, the phonons' mean energy is 53 meV, and so the Huang–Rhys factor is 26. That makes the band 0.64 eV wide at half its height in the cold, and 0.73 eV at 300 K. The two states' parabolas cross 0.12 eV up, which is the classical barrier to capture without light. Any error in HSE06's gap passes into these energies. This capture is at the level (−3/−4), 1.69 eV above the valence-band top and 2.19 eV below the conduction-band bottom. That isn't among the levels above, since the state at a charge of −3 misses being stable by 0.13 eV where it comes nearest. In that state the hole traps itself. It is shared by two O, which close from 2.61 to 2.30 Å and hold 52% and 35% of its orbital. Another bond of 2.03 Å, between one O and one Te, lengthens by 0.37 Å.", "At a charge of +4, +2 and +1 at least one starting structure didn't settle, or rearranged the whole cell, and is left out. At a charge of −2 or above, the vacancy's holes can bond the anions around it in many ways. So further starting structures brought those anions together, or moved one towards the empty site. The most promising new structures, if any, were also relaxed in r²SCAN, and count where it finds them clearly lower. A still lower one isn't ruled out.", "These further numbers aren't settled. A state at a charge of −1 isn't counted, since this method can't put a further, loosely held hole on the same footing as the trapped first one. States at a charge of +4 and 0 aren't counted, since the whole cell rearranged. If they are counted, then by r²SCAN's own states, at +4, +3, +2, +1, 0, −1, −2, −3 and −4, without the trapped one, the metastable (−1/−2) lies 1.06 eV above the valence-band top, (+1/0) lies 1.25 eV above the valence-band top, (0/−2) lies 1.52 eV above the valence-band top and the uncounted state at a charge of +4 misses being stable by 0.65 eV."], "on_the_method": {"known_error": "This sort of defect wasn't checked systematically, but donors' levels deeper than 0.1 eV were 0.4 eV from measured ones on average, and anion vacancies' 0.6 eV; formation energies were 0.5 eV off for Schottky and Frenkel pairs, nearly all in halides, and a like calculation of neutral oxygen vacancies was 0.8 eV off."}}, "run_times": {"this_property": ["Our DFT code, r²SCAN single point (48 atoms, 12 k-points): 24 s on 4 vCPUs (AMD EPYC).", "Our DFT code, HSE06 single point with band energies (48 atoms, 12 k-points, bands at 1 k-point): 4.2 min on 32 vCPUs (AMD EPYC).", "Our DFT code, r²SCAN single point with band energies (48 atoms, 30 k-points, bands at 4 k-points): 15 s on 16 vCPUs (AMD EPYC).", "Our DFT code, r²SCAN DFPT Γ-point phonons, permittivity and Born charges with their ground state (48 atoms, 24 k-points, further k-points of its own for the field's response): 4.9 min on 16 vCPUs (AMD EPYC).", "pydefect, finite-size charge corrections, 64 runs: 2 to 4 s each on 4 vCPUs, summing to 2.6 min.", "Its runs, timed or not, include those on the perfect crystal, and any on an element, but not those behind its hull of competing phases."]}}